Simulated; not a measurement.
{"formula": "Sr5SeS4", "space_group": "C2/m", "property": "point defect", "of": {"defect": "interstitial H"}, "method": {"name": "r²SCAN+rVV10 supercell at one k-point, searched from several starting structures in PBEsol, corrected for its size, and set against HSE06's band edges", "program": "VASP 6.6.1, with our DFT code for the band edges and the permittivity, and pydefect 0.10.1 for the correction", "known_error": "Hydrogen's levels were 0.07 eV from measured ones on average in eight semiconductors, though in wide gaps it came out deep where a shallow state is also seen; formation energies were 0.5 eV off for Schottky and Frenkel pairs, nearly all in halides, and a like calculation of neutral oxygen vacancies was 0.8 eV off."}, "notes": ["Charges from +1 to −1 were calculated, in a supercell of 50 atoms whose images lie 10.5 Å apart. There, at one mean-value k-point, away from Γ, VASP relaxed 13 defect structures with PBEsol, and then, with r²SCAN+rVV10, the best at each charge that the defect held. A relaxation stops, often at its first step in the second functional, once it is predicted to gain under 4 meV more in the first or 8 meV in the second, and that gain is counted. One that runs out of steps may have up to 50 meV left. The size correction (after Kumagai and Oba) uses a static permittivity of 10.3.", "H₂ is taken as no richer than at 1000 K and 1 bar, and all else is at 0 K. Steam and hydrogen's other gaseous compounds are counted only as solids at 0 K, so in a crystal that hydrogen reduces easily the true formation energy is higher.", "Only its likeliest places were calculated, so a lower one may have been missed. Only the nearest neighbours are listed, so longer bonds may be left out. HSE06 often makes so wide a gap too narrow, by a few tenths of an eV or, in the widest, by over 2 eV, so levels may lie further from one edge or both than is given, and one just inside the true gap may be missed. The edges' error also passes into the formation energies of charged states, and of those with a shallow or localised carrier.", "The remaining notes are on the crystal's structure and ground state.", "The gap in r²SCAN+rVV10 is typically 20 to 30% too narrow, by our tests."], "structure": {"cell": {"a": 14.216, "b": 4.285, "c": 10.502, "beta": 119.5}, "sites": [["Sr", "2a", 0, 0, 0], ["Sr", "4i", 0.2019, 0, 0.8045], ["Sr", "4i", 0.3969, 0, 0.6034], ["Se", "2c", 0, 0, 0.5], ["S", "4i", 0.2007, 0, 0.2981], ["S", "4i", 0.4008, 0, 0.0996]], "relaxed_in": "r²SCAN+rVV10", "starting_structure": "a calculated one from the Alexandria database"}, "values": {"host_band_gap_eV": 3.29, "stable_charges": [1, -1], "transition_levels": [{"charges": "+1/-1", "above_valence_band_eV": 1.99, "below_conduction_band_eV": 1.3}], "formation_energy_with_fermi_level_at_valence_band_top_eV": {"+1": 0.07, "-1": 4.04}, "formation_energy_with_fermi_level_in_mid_gap_eV": 1.71, "growth_for_these_energies": {"favours_the_defect": "most", "chemical_potentials_from_elements_at_0_K_eV": {"H": -0.71}, "in_equilibrium_with": ["H₂ gas at 1000 K and 1 bar"]}}, "ground_state": {"method": "r²SCAN+rVV10", "program": "our DFT code", "energy_above_hull_meV_per_atom": 5, "magnetic_order": "none"}, "notes_on_the_results": {"notes": ["Aligned by the mean electrostatic potential, HSE06's valence-band top lies 0.37 eV below r²SCAN+rVV10's, and its conduction-band bottom 0.21 eV above r²SCAN+rVV10's, whose gap is 2.71 eV with the supercell's settings. Unless it is said below, a deep level stays put while those edges move, so its depth changes by that edge's shift.", "The level (+1/−1) takes more than one electron at once (negative U), and there the charge 0 lies 0.30 eV higher with its electron self-trapped (and its self-interaction taken out).", "At a charge of +1, it has 1 S at 1.37 Å. At a charge of −1, it has 4 Sr at 2.40 to 2.43 Å and 4 S at 2.82 to 2.85 Å.", "The following capture's numbers are only for information, and aren't settled, since one of its two states is never stable. At a charge of 0 the defect can capture a hole from the valence-band top, which frees 2.28 eV. The atoms then move, by 3.6 amu^½ Å in mass-weighted distance, and give 1.40 eV to phonons, so the emission peaks at 0.88 eV. Of that relaxation, 0.21 eV is the correction for the cell's size, mostly for the ions' polarisation beyond it. The motion and its forces are only those within the cell. By the forces that set off that motion, the phonons' mean energy is 103 meV, and so the Huang–Rhys factor is 14. That makes the band 0.89 eV wide at half its height in the cold, and 0.91 eV at 300 K. The two states' parabolas cross 0.14 eV up, which is the classical barrier to capture without light. Any error in HSE06's gap passes into these energies. This capture is at the level (+1/0), 2.28 eV above the valence-band top and 1.01 eV below the conduction-band bottom. That isn't among the levels above, since the state at a charge of 0 misses being stable by 0.30 eV where it comes nearest. In that state the electron traps itself. 36% of its orbital is on one S, with 26% on one H nearby. The S's bond to H, of 1.37 Å, lengthens by 0.37 Å, and its 6 bonds to Sr, of 3.12 to 3.20 Å, shorten by between 0.06 and 0.15 Å.", "With the Fermi level at the valence-band top, the formation energy is 2.35 eV at a charge of 0. By these runs that charge is never stable."]}, "run_times": {"this_property": ["Our DFT code, r²SCAN single point, 2 runs (10 atoms): 6 s (36 k-points) and 16 s (144 k-points) on 4 vCPUs (AMD EPYC).", "Our DFT code, r²SCAN single point with band energies (10 atoms, 36 k-points, bands at 86 k-points): 8 s on 16 vCPUs (AMD EPYC).", "Our DFT code, r²SCAN single point with band energies (10 atoms, 36 k-points, bands at 33 k-points): 13 s on 4 vCPUs (AMD EPYC).", "Our DFT code, HSE06 single point with band energies (10 atoms, 36 k-points, bands at 1 k-point): 43 s on 16 vCPUs (Intel Xeon).", "Our DFT code, r²SCAN single point with band energies (10 atoms, 81 k-points, bands at 4 k-points): 12 s on 4 vCPUs (Intel Xeon).", "Our DFT code, r²SCAN DFPT Γ-point phonons, permittivity and Born charges with their ground state (10 atoms, 36 k-points, further k-points of its own for the field's response): 22 s on 16 vCPUs (Intel Xeon).", "pydefect, finite-size charge corrections, 18 runs: 2 to 4 s each on 4 vCPUs (AMD EPYC), summing to 45 s.", "Its runs, timed or not, include those on the perfect crystal, and any on an element, but not those behind its hull of competing phases."]}}